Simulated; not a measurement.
{"series": "Loss of NMe2 from Sb(NMe2)ₙ as a radical, in the gas", "what_changes": "the number of ligands, n", "about": "These values are gathered from the members' own records, and the series may have further members that aren't given here. A pair of members is compared in the methods that have both. The methods disagree on it if two put it in opposite orders, each by more than any stated margin, and it's otherwise too close to tell if one is within that margin. Signs are counted likewise. A percentage is null where the mean size is within the margin. Agreement between methods doesn't show that they're right.", "quantities": [{"quantity": "the reaction's enthalpy at 298 K, in kJ/mol", "methods_and_checks": ["Single points, in Gaussian bases, on PBE0-D3(BJ) structures, with shared vibrational and spin–orbit terms. CCSD(T) is in a triple-zeta basis, with MP2's correction to quadruple zeta. A member may never have been made. The check that follows covers only the members that are marked as within it. On 36 measured main-group bond enthalpies (nearly all to H, halogens or alkyls, and none of them to Ga or In), ωB97M-V is off by a mean of 10 kJ/mol (3.1%), and passes the marks that were set beforehand."], "members": [{"member": "Sb(NMe2)3", "ωB97M-V": 230.6, "PBE0-D3(BJ)": 219.1, "r²SCAN-D4": 205.8, "ωB97M(2)": 240.2, "CCSD(T)": 237.7}, {"member": "Sb(NMe2)2", "note": "In ωB97M-V the broken-symmetry singlet (a mixture of spins, with ⟨S²⟩ = 0.74 in ωB97M-V) of Sb(NMe2) is only 7 kJ/mol higher, which is too little to be sure of its spin.", "ωB97M-V": 203.2, "PBE0-D3(BJ)": 195.6, "r²SCAN-D4": 185.8, "ωB97M(2)": 212.0, "CCSD(T)": 206.6}, {"member": "Sb(NMe2)", "note": "In ωB97M-V the broken-symmetry singlet (a mixture of spins, with ⟨S²⟩ = 0.74 in ωB97M-V) of Sb(NMe2) is only 7 kJ/mol higher, which is too little to be sure of its spin.", "ωB97M-V": 184.5, "PBE0-D3(BJ)": 183.2, "r²SCAN-D4": 175.1, "ωB97M(2)": 189.8, "CCSD(T)": 179.0}], "agreement": {"margin": 4.0, "all methods": {"on_each_member's_sign": {"agree": 3, "disagree": 0}, "on_each_pair's_order": {"agree": 3, "disagree": 0}}, "PBE0-D3(BJ) against ωB97M-V": {"on_each_member's_sign": {"agree": 3, "disagree": 0}, "on_each_pair's_order": {"agree": 3, "disagree": 0}, "mean_difference": -6.8, "mean_absolute_difference_as_percent_of_the_mean_size": 3.3, "mean_absolute_difference_in_changes_between_members_as_percent_of_their_mean_size": 22.1}, "r²SCAN-D4 against ωB97M-V": {"on_each_member's_sign": {"agree": 3, "disagree": 0}, "on_each_pair's_order": {"agree": 3, "disagree": 0}, "mean_difference": -17.2, "mean_absolute_difference_as_percent_of_the_mean_size": 8.3, "mean_absolute_difference_in_changes_between_members_as_percent_of_their_mean_size": 33.4}, "ωB97M(2) against ωB97M-V": {"on_each_member's_sign": {"agree": 3, "disagree": 0}, "on_each_pair's_order": {"agree": 3, "disagree": 0}, "mean_difference": 7.9, "mean_absolute_difference_as_percent_of_the_mean_size": 3.8, "mean_absolute_difference_in_changes_between_members_as_percent_of_their_mean_size": 9.3}, "CCSD(T) against ωB97M-V": {"on_each_member's_sign": {"agree": 3, "disagree": 0}, "on_each_pair's_order": {"agree": 3, "disagree": 0}, "mean_difference": 1.67, "mean_absolute_difference_as_percent_of_the_mean_size": 2.6, "mean_absolute_difference_in_changes_between_members_as_percent_of_their_mean_size": 27.3}}}, {"quantity": "the length of the bond that breaks, in Å", "methods_and_checks": ["Relaxed in PBE0-D3(BJ), in the DFT code. On 33 measured gas-phase bond lengths, PBE0-D3(BJ) is off by a mean of 0.009 Å (0.5%), and passes the marks that were set beforehand."], "members": [{"member": "Sb(NMe2)3", "PBE0-D3(BJ)": 2.039}, {"member": "Sb(NMe2)2", "PBE0-D3(BJ)": 2.022}, {"member": "Sb(NMe2)", "PBE0-D3(BJ)": 2.015}]}]}